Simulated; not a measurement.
{"formula": "GaV2O5", "space_group": "C2/c", "property": "surface energy and band edges", "of": {"face": "(0 0 1)", "termination": "half a plane of V, with O at 0.44 Å beneath it as cut"}, "method": {"name": "r²SCAN+U (U = 1 eV on V) on a slab", "program": "dft", "known_error": "Magnets with a gap are untested, and on ten faces of other crystals ionisation energies were on average 0.8 eV too low in r²SCAN and 0.4 eV off in HSE06, and up to 1.7 and 1.1 too low. No slab in those tests had a U."}, "notes": ["The slab was started in the crystal's magnetic order, and no other was tried at the face.", "The band edges are the crystal's own, and leave out the face's states in the gap.", "The moments are sizes, for each element's outermost atoms, however deep those lie. Each is within a sphere whose radius is about 0.4 of its atom's shortest bond, so a change in that bond at the face changes the value by that alone.", "The cut leaves half of one plane on each side, and a face that ends in a whole plane can have very different values.", "The cut breaks 20.1 V–O (1.85 to 2.15 Å) bonds per nm², for the two new faces together.", "The slab is bare and stoichiometric. A learned potential (PET-OMat) chose its cut and starting positions, from which r²SCAN+U relaxed it, with its middle held. A reconstruction may have been missed.", "The remaining notes are on the crystal's structure and ground state.", "In our tests on oxides, the gap in r²SCAN with a U missed measured ones by 0.5 eV on average, and was about as often too wide as too narrow.", "r²SCAN+U can choose the wrong magnetic order, or give one to a crystal that really has none."], "caution": "Some of these results are doubtful; see the notes after them.", "values": {"surface_energy_J_per_m2": 0.96, "ionisation_energy_eV": 4.9, "electron_affinity_eV": 4.14, "gap_at_face_eV": 0.39, "filled_surface_states_above_valence_top_eV": 0.37, "tensile_surface_stress_averaged_over_directions_N_per_m": -0.6, "outer_atoms_move_out_from_slab_middle_A": {"V": -0.37}, "moment_within_spheres_of_topmost_atoms_μB": {"V": 0.59}, "their_moment_within_spheres_in_the_crystal_μB": {"V": {"least": 0.88, "greatest": 1.42}}}, "structure": {"cell": {"a": 7.597, "b": 7.853, "c": 7.428, "beta": 121.1}, "sites": [["Ga", "4e", 0, 0.3705, 0.25], ["V", "4a", 0, 0, 0], ["V", "4c", 0.25, 0.25, 0], ["O", "4e", 0, 0.8911, 0.25], ["O", "8f", 0.0363, 0.2452, 0.0691], ["O", "8f", 0.2189, 0.488, 0.8883]], "relaxed_in": "r²SCAN+U (U = 1 eV on V)", "starting_structure": "a calculated one from the Alexandria database", "slab": {"atoms": 96, "thickness_A": 19.1, "surface_cell": {"a": 5.46, "b": 10.93, "gamma": 91.9}}}, "ground_state": {"method": "r²SCAN+U", "program": "dft", "energy_above_hull_meV_per_atom": 112, "magnetic_order": "antiferromagnetic"}, "notes_on_the_results": {"notes": ["A calculation of the band edges in HSE06 failed.", "In the slab's middle, the orbitals that have a U started from the crystal's own filling. Near its faces they went on from a thinner slab's, which had started from that too. The free atoms were slightly shaken. Some or all of the outer V ions ended in another filling than the crystal's. The outer ions' other fillings weren't searched, and one may lie lower.", "The remaining notes are on the crystal's structure and ground state.", "Another structure of this formula, one from the Materials Project in space group P-1, lies 111 meV per atom below the crystal."]}, "run_times": {"this_property": ["The learned potential PET-OMat, first guess at the structure, which DFT may not use (16 atoms): 8 s on 4 vCPUs (Intel Xeon).", "The learned potential PET-OMat, screening and relaxations of candidate slabs, 3 runs (at most 96 atoms): from 2.2 min (1 face) to 6.8 min (12 faces) on 16 vCPUs (Intel Xeon), summing to 12 min.", "r²SCAN+U relaxation in a fixed cell, 7 runs (spin-polarised): from 57 s (16 atoms, 168 k-points, 7 steps) to 12 min (96 atoms, 15 k-points, cell with vacuum, 7 steps) on 16 vCPUs, summing to 32 min.", "r²SCAN+U single point, 11 runs (spin-polarised): from 16 s (16 atoms, 168 k-points) to 23 min (64 atoms, 80 k-points, cell with vacuum) on 16 vCPUs, summing to 39 min.", "r²SCAN+U single point with band energies, 2 runs (spin-polarised): 9 s (16 atoms, 100 k-points, bands at 1 k-point) and 12 min (96 atoms, 18 k-points, bands at 22 k-points, cell with vacuum) on 16 vCPUs.", "r²SCAN+U single point with band energies (16 atoms, 45 k-points, bands at 1 k-point, spin-polarised): 24 s on 4 vCPUs (Intel Xeon).", "HSE06 single point with band energies (16 atoms, 45 k-points, bands at 2 k-points, spin-polarised): 48 s on 16 vCPUs (AMD EPYC).", "HSE06 single point, unfinished (64 atoms, 6 k-points, spin-polarised, cell with vacuum): 20 h on 16 vCPUs (AMD EPYC).", "Together these used 345 vCPU-hours.", "These runs were for 3 cuts of its faces together."]}}